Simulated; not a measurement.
{"step": "MoHO2I* → MoO2I* + H*", "face": "Mo(110)", "about": "Part of a network of reactions for the thermal atomic layer deposition of Mo on itself. The slab was cut from the crystal at rev-vdW-DF2's lattice (a = 3.149 Å), and is 6.7 Å thick, with its lowest 50% of atoms held. In rev-vdW-DF2's tests of this slab with Cl, CO and an adatom, a finer k-mesh than the energies' moved an energy of adsorption by up to 0.03 eV (1.5%), a wider cell (where the site was the same) by 0.02 eV (0.8%), and more held layers by 0.02 eV (0.9%), where the percentages are of those energies' mean size. ", "method": "Plane-wave PAW DFT in our DFT code. rev-vdW-DF2 made the structures and vibrations, from starts that learned potentials proposed, and r²SCAN+rVV10, optB88-vdW and RPBE are single points on those structures. optB88-vdW is close kin to rev-vdW-DF2, so their agreement shows little, and RPBE has no dispersion, so it binds large fragments too weakly. A star marks what is adsorbed. Each fragment is alone in its cell on a clean face, where a film that grows is crowded and rough. Energies are electronic, with no zero-point energy unless they say so. The slab is Mo64, with its lowest 32 atoms held, in a cell of 1.12 nm² by 22.5 Å, with a dipole correction. Its k-mesh is 2×2 shifted for structures and 3×3 for energies, which are extrapolated from a Gaussian smearing of 0.2 eV. Each energy had a search for lower electronic states. rev-vdW-DF2's also tested for a magnet, and the other methods have spin only where it found one. Wavenumbers are with the slab held still, so by the reduced mass the stretch of a bond to one of its atoms is too low, by up to about half where that atom is much the lighter. Reactants and products are each at their lowest found, and apart, from runs that aren't among those timed here. Atoms count as bonded within 1.22 times the sum of their covalent radii plus 0.1 Å, and hollows of different stacking aren't told apart.", "search": "The learned potential PET-MAD began 18 scans and 40 guesses with the bonds half made, and refined the lowest, which it also tried at 24 other places. Another learned potential climbed from 32 copies of the lowest tops. DFT tried 3 of the lowest paths, and a lower one may exist. Moves between sites and conformers are taken to be faster than the step. One calculator jumped between all these structures, which is the likely cause of any warning on its trajectory's energy.", "known_errors": ["Against 15 barriers of small molecules on Ru, Rh, Ir and NiAl, derived from measurements (three are those of functionals that match molecular beams, one of them RPBE), the mean absolute error was 0.41 eV (46% of the mean size) in rev-vdW-DF2, 0.50 (55%) in r²SCAN+rVV10, 0.35 (39%) in optB88-vdW and 0.16 (18%) in RPBE. On average rev-vdW-DF2 put the 7 from the gas 0.56 eV (77%) too low, the 5 splittings on the surface 0.29 eV (31%) too low and the 3 recombinations 0.28 eV (22%) too high. In rev-vdW-DF2, 29 differences between them of over 0.2 eV (0.87 on average) were 58% off, and 86% had the right sign. So rev-vdW-DF2 missed our pass mark (0.2 eV and 25%, with differences under 50% off and 85% right in sign). RPBE met it. Trends between faces are barely tested. No measured case had a halogen, a precursor or a large ligand, or was on Mo or a silicide.", "In all 26 whole reactions that were checked against tabulated enthalpies (of metal halides, carbonyls and RuO₄), all four methods put the way from the gaseous precursor to the film too far uphill, by a mean 1.6 to 1.9 eV a molecule (47% to 57% of the mean size). Their spread doesn't show this error, and how it's shared among the steps is unknown.", "A random 162 steps were searched again on PET-MAD alone, about three times as hard and from another seed. In rev-vdW-DF2 its top was over 0.1 eV lower (about 14% of a typical barrier) in 24, and that much higher in 11. Only 10 of the lower ones were converged saddles that lead to the products, and those were at most 0.5 eV lower.", "As a test of the program alone, VASP made r²SCAN+rVV10 single points on the same structures for 1099 steps of smaller fragments without spin. Its barriers differed from our DFT code's by a mean 0.004 eV (0.6% of their mean size), and by at most 0.03."], "outcome": "The top is a saddle that was converged on DFT's forces, with a negative curvature along its mode. DFT relaxations from its two sides gave the structures before and after it. Those could stop at 0.05 eV/Å, so either may be a shelf and no true minimum.", "top_above_the_reactants_eV": {"rev-vdW-DF2": 0.38, "r²SCAN+rVV10": 0.41, "optB88-vdW": 0.38, "RPBE": 0.35, "range": "0.06 eV, 16% of their mean size (0.03 eV without RPBE)"}, "reaction_energy_eV": {"rev-vdW-DF2": -0.26, "r²SCAN+rVV10": -0.24, "optB88-vdW": -0.27, "RPBE": -0.26, "range": "0.03 eV, 12% of their mean size (0.03 eV without RPBE)", "signs": "agree"}, "rates": {"about": "By transition-state theory, at kT/h over the highest in free energy of the top and the two sides, with no tunnelling, diffusion or count of equivalent paths. Where two fragments meet, a constant is per site, and is to be multiplied by both coverages. The adsorbate's atoms vibrate harmonically on a rigid slab, with imaginary modes and those under 50 cm⁻¹ raised to that, which understates the entropy of what is loosely bound.", "°C": [200, 300, 400], "forward": {"rev-vdW-DF2_zero_point_change_to_the_top_eV": -0.04, "rev-vdW-DF2_prefactor_over_the_top_at_300_°C_per_s": "9.6e+12", "log10_rate_constant_per_s": {"rev-vdW-DF2": [9.3, 10.0, 10.5], "r²SCAN+rVV10": [8.9, 9.7, 10.2], "optB88-vdW": [9.3, 10.0, 10.5], "RPBE": [9.6, 10.2, 10.7], "range": [0.7, 0.5, 0.5], "range_without_RPBE": [0.4, 0.3, 0.3]}}, "backward": {"rev-vdW-DF2_zero_point_change_to_the_top_eV": -0.03, "rev-vdW-DF2_prefactor_over_the_top_at_300_°C_per_s": "1.0e+13", "log10_rate_constant_per_s": {"rev-vdW-DF2": [6.5, 7.7, 8.5], "r²SCAN+rVV10": [6.3, 7.5, 8.4], "optB88-vdW": [6.4, 7.6, 8.5], "RPBE": [6.8, 8.0, 8.8], "range": [0.5, 0.5, 0.4], "range_without_RPBE": [0.2, 0.2, 0.1]}}}, "in_rev-vdW-DF2": {"apart": {"MoHO2I*": "Mo to 4 Mo; H to 2 Mo; I to 3 Mo; O to 3 Mo (×2)", "MoO2I*": "Mo to 4 Mo; I to 3 Mo; O to 3 Mo (×2)", "H*": "H to 3 Mo"}, "along_the_path": {"before": {"eV_against_the_top_on_the_structures_mesh": -0.17, "parting_Mo1–H2_Å": 1.88, "bonded": "Mo to 4 Mo; H to 1 Mo; I to 3 Mo; O to 3 Mo; O to 2 Mo"}, "top": {"eV_against_the_top_on_the_structures_mesh": 0.0, "parting_Mo1–H2_Å": 2.77, "bonded": "Mo to 4 Mo; H to 2 Mo; I to 3 Mo; O to 3 Mo; O to 2 Mo"}, "after": {"eV_against_the_top_on_the_structures_mesh": -0.09, "parting_Mo1–H2_Å": 3.32, "bonded": "Mo to 4 Mo; H to 3 Mo; I to 3 Mo; O to 3 Mo; O to 2 Mo"}}, "at_the_top": {"bonds_to_the_slab_Å": {"Mo1–Mo(s)": [2.43, 2.57, 2.64, 3.08], "H2–Mo(s)": [1.88, 1.98], "I3–Mo(s)": [2.9, 2.94, 2.98], "O4–Mo(s)": [2.1, 2.13, 2.17], "O5–Mo(s)": [2.06, 2.13]}, "own_bonds_Å": {"Mo1–I3": 2.94, "Mo1–O4": 2.16, "Mo1–O5": 2.01}, "bader_charge_e": -2.23, "bader_charges_e": {"Mo1": 0.76, "H2": -0.42, "I3": -0.4, "O4": -1.1, "O5": -1.08}, "work_function_eV": {"clean": 4.84, "with_it": 4.38}, "d_band_centre_of_the_bonded_atoms_when_clean_eV": -0.21, "largest_move_of_a_slab_atom_Å": 0.14, "wavenumbers_cm-1": "264i 54 65 100 134 152 212 285 309 343 396 436 505 909 1323", "structure_Å": "Mo1 0.00 0.00 1.84; H2 0.42 2.70 1.43; I3 2.87 -0.16 2.46; O4 0.05 -2.12 1.42; O5 -2.00 -0.08 1.62; Mo(s) -1.28 -1.28 0.02; Mo(s) -2.19 1.32 0.12; Mo(s) 1.52 -1.25 0.09; Mo(s) 0.67 1.48 0.03; Mo(s) -0.33 3.92 0.07; Mo(s) 4.25 -1.27 0.06; Mo(s) 3.36 1.35 0.03; Mo(s) -0.27 -3.78 0.11"}}, "notes_on_the_results": {"doubts": ["MoO2I* is 0.47 eV higher in rev-vdW-DF2 in the lowest pose found with no bond past the usual limit."]}, "run_times": ["a search for a fragment's poses with the learned potential PET-MAD (69 atoms): 366 s on 16 vCPUs (AMD EPYC).", "a search for a step's saddles with the learned potential PET-MAD (69 atoms): 638 s on 16 vCPUs (AMD EPYC).", "rev-vdW-DF2 search for a saddle and its ends in our DFT code, with the learned potential PET-MAD choosing the steps (69 atoms): 1,216 s on 16 vCPUs (AMD EPYC).", "rev-vdW-DF2 relaxation of a slab in our DFT code (64 atoms): 29 s on 16 vCPUs (AMD EPYC).", "rev-vdW-DF2 single point on a slab in our DFT code, with a search for lower electronic states, 3 runs (64 to 69 atoms): 19 to 559 s each on 16 vCPUs (AMD EPYC, Intel Xeon).", "r²SCAN+rVV10 single point on a slab in our DFT code, with a search for lower electronic states, 2 runs (64 to 69 atoms): 123 to 149 s each on 16 vCPUs (AMD EPYC).", "optB88-vdW single point on a slab in our DFT code, with a search for lower electronic states, 2 runs (64 to 69 atoms): 37 to 115 s each on 16 vCPUs (AMD EPYC, Intel Xeon).", "RPBE single point on a slab in our DFT code, with a search for lower electronic states, 2 runs (64 to 69 atoms): 32 to 43 s each on 16 vCPUs (AMD EPYC).", "searches for saddles and their ends with a learned potential, and not DFT (69 atoms): 26 s on one shared H100.", "rev-vdW-DF2 force constants of an adsorbate by finite differences in our DFT code (69 atoms): 798 s on 16 vCPUs (Intel Xeon)."]}